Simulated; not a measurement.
{"formula": "La3RhBi", "space_group": "Cmcm", "property": "relaxed structure and formation energy", "method": {"name": "r²SCAN+rVV10", "program": "dft", "known_error": "On compounds with a large volume per atom in our tests, it missed measured formation enthalpies by 0.06 eV per atom and volumes by 1.7% on average. Its competing phases and elements may have used any of our builds. Put on one zero, their energies agreed within 0.13 meV per atom in nine of ten, but about one magnetic run in fifty ended in another state."}, "notes": ["A learned potential took the relaxation's first steps, and DFT finished it. No distortion of lower symmetry was looked for, except any that an order of spins or orbitals brings, so the crystal may be unstable against one.", "The values with spin–orbit coupling rest on a further run, with no atom moved and the spins started along c. All the others leave it out.", "The hull is built from a list of measured and predicted phases of these elements, in the same method. Most of those were relaxed by a learned potential and then loosely by DFT, which in a few left the potential's cell as it was.", "In our tests the cohesive energies of 22 transition metals missed by 0.4 eV per atom on average, and a compound carries its elements' errors in proportion.", "Without spin–orbit coupling, which lowers free atoms of Tl, Pb, Bi and Po, the cohesive energy is too high.", "The states at the Fermi level are averaged over about 0.1 eV.", "A label such as La1 counts that element's sites, in the structure's order.", "The formation energy is relative to double hcp La, fcc Rh and rhombohedral Bi.", "r²SCAN+rVV10 can give a metal moments that are too large, or that the real one lacks, and can choose the wrong order."], "caution": "Some of these results are doubtful; see the notes after them.", "structure": {"cell": {"a": 4.49, "b": 12.553, "c": 10.983}, "sites": [["La", "4c", 0, 0.0489, 0.25], ["La", "8f", 0, 0.3545, 0.0412], ["Rh", "4a", 0, 0, 0], ["Bi", "4c", 0, 0.7554, 0.25]], "relaxed_in": "r²SCAN+rVV10", "before_relaxation": {"source": "a calculated one from the Open Quantum Materials Database", "space_group": "Cmcm", "cell": {"a": 4.424, "b": 13.334, "c": 10.934}, "sites": [["La", "4c", 0, 0.0596, 0.25], ["La", "8f", 0, 0.3603, 0.0423], ["Rh", "4a", 0, 0, 0], ["Bi", "4c", 0, 0.7577, 0.25]]}}, "values": {"formation_energy_eV_per_atom": -0.837, "energy_above_hull_meV_per_atom": 65, "cohesive_energy_eV_per_atom": 5.05, "band_gap_eV": 0.0, "states_at_fermi_level_per_eV_per_atom": 0.88, "unenhanced_sommerfeld_coefficient_mJ_per_K2_per_mol_of_atoms": 2.07, "density_g_per_cm3": 7.82, "volume_Å3_per_atom": 30.95, "magnetic_order": "ferromagnetic", "kind_of_order_is_decided_in_this_method": false, "net_moment_μB_per_formula_unit": 0.62, "formation_energy_with_spin_orbit_eV_per_atom": -0.828, "band_gap_with_spin_orbit_eV": 0.0, "states_at_fermi_level_with_spin_orbit_per_eV_per_atom": 0.89, "dimensions_of_bonding": 3, "is_polar": false, "nearest_neighbours_Å": {"La–Rh": 2.81, "La–Bi": 3.43}, "neighbours": {"La1": "2 Rh at 2.81 Å (155° apart), 3 Bi (2 at 3.43 and 1 at 3.69 Å) and 8 La (4 at 4.03 and 4 at 4.09 Å)", "La2": "2 Rh at 2.93 Å (100° apart), 3 Bi (2 at 3.44 and 1 at 3.48 Å) and 7 La at 3.57 to 4.09 Å", "Rh": "6 La (2 at 2.81 and 4 at 2.93 Å) [octahedron, angles 80 to 100°]", "Bi": "9 La at 3.43 to 3.69 Å"}, "lowest_mixture_of_other_formulas": [{"formula": "La5RhBi2", "space_group": "Pbam", "share_of_atoms": 0.64, "formation_energy_eV_per_atom": -0.918, "structure_is_from": "Alexandria"}, {"formula": "La4Rh3", "space_group": "I-43d", "share_of_atoms": 0.28, "formation_energy_eV_per_atom": -0.709, "structure_is_from": "the Materials Project"}, {"formula": "LaBi", "space_group": "Fm-3m", "share_of_atoms": 0.08, "formation_energy_eV_per_atom": -1.305, "structure_is_from": "the Materials Project"}], "energy_above_that_mixture_meV_per_atom": 54}, "notes_on_the_results": {"notes": ["The crystal lies 65 meV per atom above another structure of this formula, one from Alexandria in space group Pnma. That structure has a formation energy of −0.901 eV per atom and 31.0 Å³ per atom, and is listed with 20 atoms in its primitive cell. On its own mesh of k-points, that structure's gap is zero in r²SCAN+rVV10.", "The magnetic order is undecided, since a rougher run with opposed spins, which are slight within the atomic spheres, ended near or below parallel spins and wasn't followed up."]}, "run_times": {"relaxation_and_ground_state": ["The learned potential PET-MAD, first guess at the structure, which DFT may not use (10 atoms): 9 s on 4 vCPUs (AMD EPYC).", "r²SCAN+rVV10 single point, 2 runs (10 atoms): 13 s (108 k-points, light settings) and 42 s (45 k-points, spin-polarised) on 4 vCPUs (AMD EPYC).", "r²SCAN+rVV10 single point, 10 runs: from 11 s (10 atoms, 108 k-points, spin-polarised, light settings) to 36 s (10 atoms, 288 k-points, spin-polarised) on 16 vCPUs, summing to 3.2 min.", "r²SCAN+rVV10 relaxation, 2 runs (10 atoms, 144 k-points): 20 s (6 steps) and 50 s (spin-polarised, 7 steps) on 16 vCPUs (AMD EPYC).", "r²SCAN+rVV10 single point with band energies (10 atoms, 288 k-points, bands at 150 k-points, spin-polarised): 63 s on 16 vCPUs (Intel Xeon).", "r²SCAN+rVV10 single point with density of states (10 atoms, 96 k-points, 768-point k-mesh for the density of states, spin-polarised): 26 s on 16 vCPUs (AMD EPYC).", "r²SCAN+rVV10+SOC single point with density of states (10 atoms, 96 k-points, 768-point k-mesh for the density of states): 99 s on 16 vCPUs (AMD EPYC).", "Together these used 2.1 vCPU-hours."]}}